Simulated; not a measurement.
{"formula": "Au(AsF6)F", "space_group": "Imma", "property": "dielectric response", "method": {"name": "r²SCAN finite displacements for the vibrations and the Born charges, by forces and Berry phases, and HSE06 perturbation theory for the electronic permittivity, at 0 K, in its magnetic order", "program": "dft", "known_error": "In our tests of this method on magnetic insulators in which HSE06 gave a value, most of them with a U, the electronic permittivity was typically 5% from the measured one (12 crystals, whose mean errors reached 10%), and the static one typically 7% (15, many measured at room temperature, whose mean errors reached 21%), but no tested crystal had a moment on a 4d or 5d metal."}, "notes": ["Perturbation theory here doesn't take r²SCAN with spin, so the electronic permittivity is HSE06's, on the same structure.", "The indices and the reflectance, at normal incidence, hold well below the gap and above the vibrations, and the polarisability is by Clausius and Mossotti's relation. A single permittivity is a mean over directions, and the single index and the reflectance follow from the mean electronic permittivity. The principal indices are listed lowest first, and the birefringence is their spread.", "Tensors have x along a and y in the plane of a and b, and a Born tensor is that of the atom at its site's listed position, with a row for each direction of the field. An element's sites are numbered in the structure's order.", "The listed frequencies are harmonic, at Γ and transverse, with each degenerate set given once, and a negative one is imaginary. Stability away from Γ wasn't calculated.", "The values leave out spin–orbit coupling.", "The remaining notes are on the crystal's structure and ground state.", "With spin–orbit coupling a gap in r²SCAN is usually too narrow, so it needn't be nearer the real one than the gap without.", "r²SCAN can choose the wrong magnetic order, or give one to a crystal that really has none."], "caution": "Some of these results are doubtful; see the notes after them.", "values": {"static_permittivity": null, "electronic_permittivity": 2.26, "ionic_permittivity": null, "refractive_index": 1.5, "principal_refractive_indices": [1.41, 1.461, 1.627], "birefringence": 0.217, "reflectance_below_the_gap": 0.04, "electronic_polarisability_Å3_per_formula_unit": 10.1, "static_permittivity_tensor": null, "electronic_permittivity_tensor": [[2.65, 0, 0], [0, 2.13, 0], [0, 0, 1.99]], "born_charges_e": [{"site": "Au", "mean": 2.49, "tensor": [[3.33, 0, -0.4], [0, 2.21, 0], [0.17, 0, 1.93]]}, {"site": "As", "mean": 4.07, "tensor": [[4.24, 0, 0], [0, 4.82, 0.07], [0, 1.28, 3.17]]}, {"site": "F1", "mean": -1.06, "tensor": [[-2.43, 0, 0], [0, -0.33, 0], [0, 0, -0.43]]}, {"site": "F2", "mean": -0.83, "tensor": [[-0.67, 0, 0], [0, -0.78, -0.16], [0, -0.21, -1.03]]}, {"site": "F3", "mean": -0.96, "tensor": [[-0.95, -0.48, -0.11], [-0.53, -1.28, -0.23], [-0.22, -0.45, -0.65]]}], "infrared_active_frequencies_cm-1": [18, 39, 45, 87, 114, 121, 134, 205, 216, 234, 240, 270, 353, 370, 373, 375, 387, 394, 530, 625, 628, 635, 729, 736], "permittivity_that_each_adds": null, "other_optical_frequencies_cm-1": [-71, -18, 22, 36, 42, 70, 100, 115, 146, 208, 263, 270, 328, 332, 345, 363, 368, 380, 386, 460, 479, 541, 559, 574, 623, 666, 667], "highest_polar_longitudinal_frequency_cm-1": 759}, "structure": {"cell": {"a": 7.406, "b": 11.094, "c": 6.972}, "sites": [["Au", "4c", 0.25, 0.25, 0.25], ["As", "4a", 0, 0, 0], ["F", "4e", 0, 0.25, 0.3691], ["F", "8h", 0, 0.0105, 0.2457], ["F", "16j", 0.1672, 0.1121, 0.9884]], "relaxed_in": "r²SCAN", "starting_structure": "a guess, made by putting other elements into another crystal's structure, and relaxing or resizing it with learned potentials"}, "ground_state": {"method": "r²SCAN", "program": "dft", "energy_above_hull_meV_per_atom": 16, "magnetic_order": "antiferromagnetic"}, "notes_on_the_results": {"notes": ["The static permittivity is too unsure to count as a result. A vibration at Γ is imaginary, at 71i cm⁻¹, so in r²SCAN the crystal would distort, unless zero-point motion or heat holds it. The ions' response holds only at a minimum. Moving the atoms along the vibration at 71i cm⁻¹ would lower the space group to C2/c. As calculated, the static permittivity would be 5.40 along a, 13.2 along b and 3.25 along c, with a mean of 7.28.", "The lowest optical vibration's kinetic energy is 100% F, and the highest one's 69% F and 31% As.", "By site, the lowest vibration's kinetic energy is 60% F3 and 40% F2.", "Where the gap without exact exchange is narrow or closed, as it is here, HSE06's electronic permittivity can be far off.", "The structure's symmetry forbids piezoelectricity.", "For comparison, the crystal was relaxed again and calculated wholly in PBEsol, with a U of 2.5 eV on Au. Its volume there is 5.8% larger. Its gap on the k-mesh is then 1.20 eV. That gives a mean electronic permittivity of 2.71 and no firm static one, with the lowest vibration at 37i cm⁻¹. That relaxation, and any run in PBEsol with phonons or Berry phases, count in this record's times, but not in its values.", "The remaining notes are on the crystal's structure and ground state.", "Another structure of this formula, one built by analogy with a form of HgAsF₇, in space group P2_1/c, lies 13 meV per atom below the crystal.", "Without a U, the gap in r²SCAN of a compound with moments on an open d shell can be several times too narrow."]}, "run_times": {"this_property": ["r²SCAN finite-difference Γ-point phonons with their ground state (18 atoms, 72 k-points, spin-polarised): 7.2 min on 16 vCPUs (Intel Xeon).", "r²SCAN single point with Berry-phase polarisation, 18 runs (18 atoms, 6×6×6 k-mesh, spin-polarised): 34 s to 1.8 min each on 16 vCPUs, summing to 23 min.", "HSE06 single point (18 atoms, 32 k-points, spin-polarised): 85 s on 16 vCPUs (Intel Xeon).", "HSE06 DFPT permittivity and Born charges with their ground state (18 atoms, 32 k-points, further k-points of its own for the field's response, spin-polarised): 12 min on 32 vCPUs (Intel Xeon).", "PBEsol+U single point, 4 runs (18 atoms, spin-polarised): from 11 s (16 k-points, light settings) to 24 s (32 k-points) on 4 vCPUs (Intel Xeon), summing to 69 s.", "PBEsol+U search for the lowest filling of the orbitals, 2 runs (18 atoms, spin-polarised, light settings): 12 s (16 k-points) and 12 s (2×2×2 k-mesh) on 4 vCPUs (Intel Xeon).", "PBEsol+U relaxation, 3 runs (18 atoms, spin-polarised): from 7 s (3×3×3 k-mesh, 2 steps) to 29 s (32 k-points, 10 steps) on 16 vCPUs (Intel Xeon), summing to 59 s.", "PBEsol+U single point with band energies, 3 runs (18 atoms, 5×5×5 k-mesh, spin-polarised): from 22 s (bands at 34 k-points) to 43 s (bands at 98 k-points) on 16 vCPUs (Intel Xeon), summing to 92 s.", "PBEsol+U DFPT Γ-point phonons, permittivity and Born charges with their ground state (18 atoms, 72 k-points, further k-points of its own for the field's response, spin-polarised): 11 min on 16 vCPUs (Intel Xeon).", "Together these used 19 vCPU-hours."]}}